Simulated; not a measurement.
{"formula": "CaMgSi", "space_group": "P2_1/m", "property": "refractive index and optical absorption", "method": {"name": "r²SCAN by independent particles, moved to HSE06's gap, without excitons, local fields, phonons or spin–orbit coupling", "program": "dft", "known_error": "In our tests on 54 crystals with direct gaps over 1.2 eV, it missed the refractive index measured below the gap by 3% on average, while Abbe numbers were about a quarter too high, and absorption near the edge was often only half the measured."}, "caution": "The crystal's structure or ground state is in some doubt; see the notes after the results.", "values": {"refractive_index_at_long_wavelengths": 3.99, "electronic_permittivity": 15.9, "refractive_index_at_589_nm": 5.42, "refractive_index_at_589_nm_by_polarisation": {"along b": 4.96, "at 28° from c": 5.34, "at 28° from a": 5.93}, "birefringence_at_long_wavelengths": 0.191, "birefringence_at_589_nm": 0.966, "abbe_number": null, "onset_of_direct_absorption_at_1_per_μm_eV": 1.05, "onset_above_band_gap_eV": 0.59, "onset_of_direct_absorption_at_10_per_μm_eV": 1.63, "direct_absorption_at_589_nm_per_μm": 54, "efficiency_of_an_ideal_solar_cell_0.5_μm_thick_by_direct_absorption_percent": 8.8}, "structure": {"cell": {"a": 7.334, "b": 4.431, "c": 12.625, "beta": 90.17}, "sites": [["Ca", "2e", 0.0074, 0.25, 0.2959], ["Ca", "2e", 0.5207, 0.25, 0.3779], ["Ca", "2e", 0.6494, 0.25, 0.0859], ["Mg", "2e", 0.0147, 0.25, 0.908], ["Mg", "2e", 0.1488, 0.25, 0.5405], ["Mg", "2e", 0.6497, 0.25, 0.7909], ["Si", "2e", 0.2268, 0.25, 0.0906], ["Si", "2e", 0.2773, 0.25, 0.7505], ["Si", "2e", 0.7709, 0.25, 0.5778]], "relaxed_in": "r²SCAN", "starting_structure": "a calculated one from the Alexandria database"}, "ground_state": {"method": "r²SCAN", "program": "dft", "energy_above_hull_meV_per_atom": 8, "magnetic_order": "none"}, "notes_on_the_results": {"notes": ["Every transition is moved up by 0.19 eV, which makes the least direct gap 0.46 eV, as in HSE06. That is also its band gap.", "The transition across r²SCAN's least direct gap, at Γ, is forbidden or nearly so: its Kane energy 2|p|²/m is under 0.01 eV. The first transition at that point whose mean Kane energy is 1 eV or more lies 1.09 eV higher.", "Direct absorption that is under 1 per μm, but can still matter in a thick piece, begins at the least direct gap of 0.46 eV.", "Some polarisation reaches 1 per μm at 0.97 eV, and at 1.32 eV all of them do, a spread of 0.35 eV. The first polarisation lies along b and the last along a, 90° apart.", "Up to 7 eV, the mean ε₂, smoothed by 0.1 eV, has a peak of 30 at 2.4 eV.", "Light of 589 nm lies above the direct gap, so the index there is the real part of a complex one, which we haven't tested and which can change fast with the wavelength. The mean index doesn't rise from 656 nm to 486, where it is 5.80 and 4.21, so it has no Abbe number.", "Sunlight (AM1.5G) offers 66.8 mA/cm² above the band gap of 0.46 eV, of which a film 500 nm thick on a mirror, with no reflection at its front, absorbs 47.0. With only the radiative loss of a perfect absorber with that gap, a film's efficiency would be 8.8%.", "The onsets share the error of HSE06's gap. In our tests on 27 semiconductors to which it gave under 1 eV, HSE06 missed the measured gap by 0.2 eV on average.", "The remaining notes are on the crystal's structure and ground state.", "The crystal lies 8 meV per atom above another structure of this formula, a measured one (COD 4000954) in space group Pnma.", "In r²SCAN, a gap as narrow as this crystal's is often half the real one, or less."]}, "run_times": {"this_property": ["HSE06 single point with band energies, 2 runs (18 atoms, 40 k-points, bands at 5 k-points): 26 to 27 s each on 32 vCPUs (AMD EPYC).", "r²SCAN single point with independent-particle optics (18 atoms, 80 k-points, 179 bands, k·p interpolation between the k-points): 25 s on 16 vCPUs (AMD EPYC).", "r²SCAN single point with independent-particle optics (18 atoms, 80 k-points, 1 k-point for the optics, 53 empty bands): 10 s on 16 vCPUs (AMD EPYC).", "Together these used 38 vCPU-minutes."]}}